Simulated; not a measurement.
{"material": "an amorphous solid of 30.0% CaO, 10.0% Al₂O₃, 60.0% SiO₂ by moles", "nominal_atomic_percent": {"Al": 6.9, "Ca": 10.34, "O": 62.07, "Si": 20.69}, "how_its_cells_were_made": "The learned potential PET-MAD-S 1.6 cooled 6 melts of about 100 atoms (starting temperature 3700 to 4500 K) at 82 to 98 K/ps, with its pressure corrected to DFT's, to 45% of their starting temperature, and then to 300 K in a few ps. VASP, in r²SCAN+rVV10 without spin, then relaxed each glass's atoms and volume at 0 K. Springs kept the hot anions from pairing. So fast a quench leaves more disorder than a real glass has, and the composition may really crystallise or unmix.", "cells": 6, "density": {"method": "The volume that VASP's r²SCAN+rVV10 gave after the learned potential's quench.", "known_error": "It was 4% from the measured density (root mean square) in 45 oxide glasses and dense films.", "g_per_cm3": 2.7}, "thermal_conductivity": {"method": "Calculated by the harmonic theory of Allen and Feldman, in r²SCAN+rVV10 without spin, by our plane-wave PAW DFT code. That relaxed each cell's atoms again at its volume, to 0.003 eV/Å, and found its force constants by perturbation theory, at 500 eV and Γ. They were interpolated to 4×4×4 wavevectors, with the long-ranged forces of the Born charges. A mode's diffusivity sums its couplings to the others by the heat flux, and we gave that sum's delta function a Gaussian's standard deviation of 1.3 to 1.4 meV, which is four spacings of the lower half of the modes. The modes have Bose–Einstein statistics, and the structure is frozen at every temperature. Anharmonicity, the long free paths of sound waves, any electrons' heat and a film's interfaces are left out.", "known_error": "It usually reads low, and it failed its check on films. For about 55 bulk oxide glasses at room temperature, it gave a median 0.8 of the measured value, and 0.65 to 1.1 for eight in ten. About a quarter of those were measured as diffusivities, which we multiplied by our own heat capacities. For 19 oxide and nitride films the median was 0.8 too, but that range was 0.5 to 1.6, and it predicted the changes between one laboratory's films no better than assuming none. In–Zn and In–Ga–Zn oxides read 0.45 to 0.75, and no oxide of Hf or Zr could be checked. Other temperatures are nearly unchecked, and the cold values can be much lower still, as Si₃N₄'s was at 100 K.", "numerical_tests": "In tests on three to fourteen oxide cells each, other k-points, a higher cutoff or HSE06 moved the value at 300 K by under 2%. Twice the atoms moved Al₂O₃'s by 2%, and SiO₂'s by −1 ± 8%. VASP's force constants, with our own sum, agreed within 3% in two cells.", "at_300_k_w_per_m_k": 0.871, "its_standard_error_over_the_cells": 0.01, "by_cell_at_300_k_w_per_m_k": {"1": 0.865, "2": 0.808, "3": 0.865, "4": 0.888, "5": 0.912, "6": 0.891}, "thermal_diffusivity_at_300_k_mm2_per_s": 0.436, "by_temperature_w_per_m_k": {"100 K": 0.449, "150 K": 0.618, "200 K": 0.732, "250 K": 0.813, "300 K": 0.871, "400 K": 0.95, "500 K": 0.998, "600 K": 1.03}}, "minimum_thermal_conductivity": {"method": "Cahill and Pohl's formula, for comparison, with the speeds of sound from Voigt's averages of VASP's r²SCAN+rVV10 elastic constants. For those a learned potential proposed how the ions follow a strain.", "known_error": "For about 75 oxides and nitrides, the value at 300 K was a median 1.0 times the measured one, and 0.7 to 1.6 for eight in ten. Such cells' Young's moduli average about a fifth under the measured ones, so the speeds are probably a tenth low.", "longitudinal_and_transverse_speeds_km_per_s": [5.99, 3.38], "at_300_k_w_per_m_k": 1.1, "at_high_temperature_w_per_m_k": 1.3}, "thermodynamics": {"method": "Our harmonic sums over the same r²SCAN+rVV10 modes of our DFT code, at constant volume.", "known_error": "They weren't checked against measurements. They leave out anharmonicity, expansion, the glass transition and the configurational entropy.", "heat_capacity_j_per_g_k": {"100 K": 0.279, "150 K": 0.433, "200 K": 0.558, "250 K": 0.659, "300 K": 0.741, "400 K": 0.86, "500 K": 0.939, "600 K": 0.991}, "vibrational_entropy_at_300_k_j_per_k_and_mole_of_atoms": 15.8, "zero_point_energy_mev_per_atom": 92.0}, "vibrations": {"method": "Our sums over the same harmonic r²SCAN+rVV10 modes and Allen–Feldman diffusivities of our DFT code, with the cells pooled. A participation ratio is 1 where all atoms share a mode's energy equally.", "known_error": "They weren't checked against measurements. In four cells of various glasses, VASP's wavenumbers agreed within about 5 cm⁻¹ (root mean square). So small a cell describes the lowest band poorly, and overstates a localised mode's participation ratio.", "columns": ["per cent of the modes", "their mean diffusivity in mm²/s", "per cent of the conductivity at 300 K", "their mean participation ratio at Γ", "per cent of the infrared intensity at Γ, by the Born charges of every cell"], "by_wavenumber_per_cm": {"0 to 100": [6.1, 0.818, 17.4, 0.38, 0.6], "100 to 200": [14.6, 0.613, 30.5, 0.4, 2.8], "200 to 300": [14.6, 0.466, 21.5, 0.44, 4.6], "300 to 400": [13.1, 0.364, 13.5, 0.46, 6.8], "400 to 500": [11.6, 0.288, 8.2, 0.42, 10.4], "500 to 600": [7.2, 0.212, 3.2, 0.33, 5.1], "600 to 700": [5.8, 0.232, 2.2, 0.28, 5.5], "700 to 800": [5.9, 0.164, 1.3, 0.22, 7.9], "800 to 900": [3.1, 0.063, 0.2, 0.09, 7.4], "900 to 1000": [7.0, 0.136, 0.7, 0.15, 21.4], "1000 to 1100": [7.5, 0.215, 1.0, 0.19, 19.5], "1100 to 1200": [3.4, 0.209, 0.3, 0.09, 7.3], "1200 to 1300": [0.2, 0.158, 0.0, 0.03, 0.6]}}, "dielectric_response": {"method": "Perturbation theory in r²SCAN+rVV10 by our DFT code, on a shifted 2×2×2 mesh, with the ions' part from the harmonic modes at Γ. One soft mode can dominate that part in a cell, so these are medians over every cell.", "known_error": "These weren't themselves checked against measurements. In 356 oxide cells both constants were a median 2% above those of a method in VASP, whose static constant erred by about 25% against measured oxides. That one was 1.6 to 1.8 times too high for five of nine films with much La or Zr, and only 0.4 to 0.6 of the four highest measured constants, those of Nb₂O₅, SrTa₂O₆, LaLuO₃ and a bismuth borate.", "electronic_dielectric_constant": 2.55, "static_dielectric_constant": 7.31, "mean_born_charges_e": {"Al": 2.71, "Ca": 2.36, "O": -1.73, "Si": 3.1}}, "run_times": ["r²SCAN+rVV10 relaxation, perturbation theory with a field and Allen–Feldman sums in our DFT code, 6 runs (98 to 103 atoms): 387 to 449 s each on 16 vCPUs (AMD EPYC)."]}